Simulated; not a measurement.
{"formula": "Mg3Ti2VN6", "space_group": "P-1", "property": "band gap", "method": {"name": "HSE06, without phonons or spin–orbit coupling", "program": "dft", "known_error": "In our tests on 44 magnetic insulators of 3d metals, HSE06 missed the measured gap, mostly an edge of absorption, by 0.7 eV on average, and was usually too wide."}, "notes": ["Whether the gap is direct is judged in the zone of the magnetic cell, which is twice as large as the crystal's primitive cell and folds its bands.", "HSE06 can open a false gap in a magnetic chalcogenide, pnictide or intermetallic compound of V, Cr, Fe, Co or Ni that is really a metal, or make a real gap far too wide: in one of our tests three times the measured one.", "The remaining notes are on the crystal's structure and ground state.", "r²SCAN can choose the wrong magnetic order, or give one to a crystal that really has none."], "caution": "The crystal's structure or ground state is in some doubt; see the notes after the results.", "values": {"band_gap_eV": 1.39, "gap_type": "indirect", "least_direct_gap_eV": 1.46, "sizes_of_the_largest_moments_within_atomic_spheres_μB": {"V": 0.76}}, "structure": {"cell": {"a": 5.99, "b": 6.065, "c": 6.766, "alpha": 104.03, "beta": 102.89, "gamma": 90.09}, "sites": [["Mg", "2i", 0.0769, 0.33, 0.3273], ["Mg", "2i", 0.2516, 0.0048, 0.0035], ["Mg", "2i", 0.4132, 0.6646, 0.6613], ["Ti", "2i", 0.0761, 0.8199, 0.3136], ["Ti", "2i", 0.4001, 0.1566, 0.6552], ["V", "2i", 0.274, 0.5135, 0.01], ["N", "2i", 0.0075, 0.7408, 0.0109], ["N", "2i", 0.1681, 0.4047, 0.6745], ["N", "2i", 0.1703, 0.9326, 0.6646], ["N", "2i", 0.3272, 0.5868, 0.3156], ["N", "2i", 0.3375, 0.0759, 0.3445], ["N", "2i", 0.4961, 0.734, 0.002]], "relaxed_in": "r²SCAN", "starting_structure": "a calculated one, made by putting other elements into a structure from the Materials Project or the Crystallography Open Database and relaxing it with the learned potential PET-OMat"}, "ground_state": {"method": "r²SCAN", "program": "dft", "energy_above_hull_meV_per_atom": 20, "band_gap_eV": 0.18, "magnetic_order": "antiferromagnetic"}, "notes_on_the_results": {"notes": ["The remaining notes are on the crystal's structure and ground state.", "The crystal's relaxation began in space group C2/m with 12 atoms in the primitive cell, and didn't keep that symmetry.", "Calculated moments can open a gap as narrow as this crystal's in one that is really a metal, as r²SCAN's do in TaSe₂, though a real gap may also be wider."]}, "run_times": {"this_property": ["HSE06 single point with band energies, 2 runs (48 atoms, 3×3×3 k-mesh, spin-polarised): 2.0 min (bands at 7 k-points) and 2.3 min (bands at 10 k-points) on 32 vCPUs (AMD EPYC)."]}}